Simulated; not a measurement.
{"subject": "Diffusion of one F adatom on Co(0001)", "series": ["Adatoms on Co(0001), in which the adatom changes", "F adatoms on metals' close-packed faces, in which the substrate's metal changes"], "substrate": "The cell has Co₆₄ and one adatom, in 10.06 × 10.06 Å at 60°, and is 22.0 Å high. It was cut from the hcp crystal (a = 2.516 Å in RPBE, and r²SCAN+rVV10's c/a of 1.626), with close-packed rows along x, and its lowest 32 atoms are held. In RPBE the slab's moments of over 0.3 μB are all parallel. The clean slab was relaxed in each semilocal method, also from one random shake, which found nothing lower by over 0.02 eV. No other reconstruction was tried, whatever the real face does.", "method": {"RPBE": "Plane-wave PAW in the DFT code, with a cutoff of 510 eV (the middle of a smooth one), 3 × 3 k-points centred on Γ, Gaussian smearing of 0.15 eV extrapolated to zero, and a dipole correction. Spin is collinear, with a free moment. Each site and saddle is converged to 0.03 eV/Å on DFT's own forces, and each saddle's DFT curvature along its path is negative or nearly zero, unless a doubt says otherwise. Forces had an SCF tolerance of 1e-6 eV an atom, which is looser than the default. Each energy had the default, and the program's search for lower electronic states. In a magnetic slab that search keeps the order of the slab's moments.", "r²SCAN+rVV10": "Converged in the same way at its own lattice constant (-2.1%), with a cutoff of 570 eV. Its points began at RPBE's, and it had no search of its own for other sites or paths.", "search": "The learned potential PET-MAD-S v1.6.0, corrected to this case's 16 RPBE points, proposed the structures. From 6 unlike places it found 2 sites and traced 2 paths between sites. Exchange with the surface's atoms isn't covered. Every energy here is DFT's, but which sites a saddle joins, and the stability of each point in other directions, rest on that corrected potential.", "left_out": "The energies have no zero-point or thermal part, and no spin–orbit coupling. The cell is neutral, and the surface has no defects but those named."}, "known_errors": ["Against 87 measured barriers on flat faces, mostly of metals, r²SCAN+rVV10's median error is 26% (0.08 eV), more often too high than too low, which misses our mark of 20%. Between cases that share an adatom or a substrate and differ by over 0.1 eV, it has the right order in 169 of 186 pairs, with a mean error of 47% of the mean difference. The measurements have errors too, and those of different laboratories sometimes differ severalfold. On the 67 that all three have, the median errors are 25% in r²SCAN+rVV10, 26% in PBEsol and 19% in RPBE.", "Against 26 measured adsorption energies of metal atoms, nearly all on metals, r²SCAN+rVV10's median error is 26% (0.53 eV; always guessing the measured median gives 15%), and it binds too strongly in 21. That misses our mark of 10%.", "A harder search from other starts, begun on another potential, was made for 24 random cases of this sort. It changed none of 31 barriers by over 0.03 eV, and 2 more had a value in only one of the searches. Rearranged structures are only met by chance, and it met one over 0.1 eV below the usual search's lowest in 1 of those cases. In one its lowest site was 1.6 eV (20%) higher.", "In 15 random cases on flat metals, two more layers with a finer k-mesh and more vacuum changed barriers by a mean of 0.01 eV (2% of their mean size) and at most 0.03 eV, and adsorption energies by a mean of 0.04 eV (1% or less of their mean size) and at most 0.14 eV. In 1 case the larger cell gave no barrier. In one more the two cells' lowest sites were unlike structures, 2.8 eV apart.", "In 11 random cases on flat metals, a wider cell changed barriers by a mean of 0.01 eV (3% of their mean size) and at most 0.07 eV, and adsorption energies by a mean of 0.04 eV (1% of their mean size) and at most 0.11 eV. In one more the two cells' lowest sites were unlike structures, 1.1 eV apart."], "meanings": "An adsorption energy is from the clean slab and the free atom, and is negative where the atom binds. A barrier for hopping is the highest saddle on the lowest route that was found from the adatom's lowest site to a copy of it, less that site's energy. A structure counts as rearranged, and not as a site, if an atom of the slab has left its place, or if the adatom lies over 2 Å below where it would touch the slab from above (by covalent radii).", "energies_eV": {"barrier for hopping, in the easiest direction": {"RPBE": 0.156, "r²SCAN+rVV10": 0.29}, "adsorption energy": {"RPBE": -3.95, "r²SCAN+rVV10": -4.531}}, "rates_per_second": {"about": "At 25, 100, 250 and 400 °C, for crossing one copy of that saddle from the site that its barrier counts from, by transition-state theory with no tunnelling or recrossing. Every method takes RPBE's prefactors, which treat the adatom alone, on a held slab, as a quantum harmonic oscillator. The prefactors haven't been checked against measurements, and an error of 0.1 eV in a barrier changes a rate 49-fold at 25 °C and 5.6-fold at 400 °C.", "hopping, in the easiest direction": {"prefactor": "4.0e12, 4.0e12, 4.0e12, 4.0e12 (from vibrations of 4.9, 4.9 and 9.7 THz at the site, and 5.7 and 10.4 THz across the saddle)", "note": "The barrier is under 3 kT from 400 °C in RPBE. The motion is then no longer by separate hops, and the rate is only a scale.", "RPBE": "9.2e9, 3.1e10, 1.3e11, 2.7e11", "r²SCAN+rVV10": "5.0e7, 4.8e8, 6.4e9, 2.7e10"}}, "routes_in_RPBE": {"barrier for hopping, in the easiest direction": "Routes of this height span the whole plane. On the corrected potential one of them has 2 moves, of 1.5 and 1.5 Å, and advances by (2.5, 0.0) Å."}, "sites_and_saddles_in_RPBE": {"lowest site": {"place": "an hcp hollow (above an atom of the second layer)", "nearest_neighbours_A": "3 Co at 2.10", "height_over_the_clean_slab's_outermost_atom_A": 1.52, "most_displaced_atom_of_the_slab": "Co, by 0.08 Å", "adatom's_Bader_charge_e": -0.7, "adatom's_Hirshfeld_moment_muB_along_the_top_layer's": 0.11, "change_in_the_work_function_eV": 0.16, "atoms_around_the_adatom_A": "F 0.00 0.00 0.00; Co 0.00 1.50 -1.46; Co -1.30 -0.75 -1.47; Co 1.30 -0.75 -1.46; Co -2.55 1.47 -1.54; Co 0.00 -2.94 -1.54; Co 2.55 1.47 -1.54; Co 0.00 0.00 -3.46; Co -3.78 -0.73 -1.54; Co -2.52 -2.91 -1.54; Co -1.26 3.64 -1.54; Co 1.26 3.64 -1.54; Co 2.52 -2.91 -1.54; Co 3.78 -0.73 -1.54"}, "saddle of the hop": {"energy_over_the_lowest_site_eV": 0.156, "place": "a bridge", "nearest_neighbours_A": "2 Co at 2.03", "height_over_the_clean_slab's_outermost_atom_A": 1.64, "most_displaced_atom_of_the_slab": "Co, by 0.09 Å", "adatom's_Bader_charge_e": -0.69, "adatom's_Hirshfeld_moment_muB_along_the_top_layer's": 0.1, "change_in_the_work_function_eV": 0.22, "adatom's_rough_share_of_the_motion_along_the_path": 0.97, "atoms_around_the_adatom_A": "F 0.00 0.00 0.00; Co 0.52 -1.19 -1.56; Co -0.77 1.05 -1.56; Co 1.80 1.04 -1.65; Co -2.06 -1.19 -1.66; Co 0.50 3.22 -1.66; Co 3.04 -1.17 -1.66; Co -0.75 -0.43 -3.57; Co -0.76 -3.35 -1.66; Co -3.28 1.02 -1.66; Co 1.75 -0.44 -3.59; Co 0.49 1.74 -3.59; Co 1.76 -3.34 -1.66; Co -2.01 3.20 -1.66"}, "other site 1": {"energy_over_the_lowest_site_eV": 0.091, "place": "an fcc hollow (above no atom of the second layer)", "nearest_neighbours_A": "3 Co at 2.11", "height_over_the_clean_slab's_outermost_atom_A": 1.56, "most_displaced_atom_of_the_slab": "Co, by 0.07 Å", "adatom's_Bader_charge_e": -0.7, "adatom's_Hirshfeld_moment_muB_along_the_top_layer's": 0.1, "change_in_the_work_function_eV": 0.16, "atoms_around_the_adatom_A": "F 0.00 0.00 0.00; Co -1.29 0.75 -1.50; Co 1.29 0.74 -1.50; Co 0.00 -1.49 -1.50; Co -2.55 -1.47 -1.58; Co 2.55 -1.47 -1.58; Co 0.00 2.95 -1.58; Co 1.25 -0.72 -3.50; Co -1.25 -0.72 -3.50; Co 0.00 1.45 -3.50; Co 1.26 -3.63 -1.57; Co -3.78 0.73 -1.57; Co -1.26 -3.63 -1.57; Co 2.52 2.91 -1.57; Co -2.52 2.91 -1.57; Co 3.78 0.73 -1.57"}}, "clean_surface": {"work_function_eV": {"RPBE": 4.75, "r²SCAN+rVV10": 5.11}, "top_layer's_d_band_centre_from_the_Fermi_level_eV": {"RPBE": {"Co": -1.36}}, "largest_Hirshfeld_moment_of_an_atom_muB": {"RPBE": 1.77, "r²SCAN+rVV10": 1.87}}, "free_atom": {"moment_muB": {"RPBE": 1.0, "r²SCAN+rVV10": 1.0}}, "run_times": ["r²SCAN+rVV10 relaxation of a bulk metal in the DFT code (2 atoms): 14 s on 8 vCPUs (AMD EPYC).", "r²SCAN+rVV10 relaxation of a clean slab (64 atoms): 1,000 s on 16 vCPUs (AMD EPYC).", "RPBE relaxation of a bulk metal in the DFT code (2 atoms): 13 s on 8 vCPUs (AMD EPYC).", "RPBE relaxation of a clean slab, 2 runs (64 atoms): 28 to 134 s each on 16 vCPUs (AMD EPYC).", "search for sites and paths on the learned potential PET-MAD-S v1.6.0 (65 atoms): 89 s on 8 vCPUs (AMD EPYC).", "RPBE single points that steer the search in the DFT code, 4 runs (65 atoms): 103 to 221 s each on 16 vCPUs (AMD EPYC, AMD EPYC 9755, Intel Xeon).", "search for sites and paths on the learned potential PET-MAD-S v1.6.0, corrected to the DFT points so far, 3 runs (65 atoms): 144 to 336 s each on 8 vCPUs (AMD EPYC).", "RPBE points that settle a minimum, and its search for lower states, in the DFT code, 2 runs (65 atoms): 270 to 299 s each on 16 vCPUs (Intel Xeon).", "RPBE points that settle a saddle, and its search for lower states, in the DFT code (65 atoms): 846 s on 16 vCPUs (Intel Xeon).", "RPBE single point of a clean slab, with the search for lower states, in the DFT code (64 atoms): 461 s on 16 vCPUs (AMD EPYC 9755).", "RPBE states of a free atom in the DFT code (1 atoms): 22 s on 8 vCPUs (AMD EPYC 9755).", "RPBE single points for the adatom's vibrations in the DFT code, 2 runs (65 atoms): 254 to 539 s each on 16 vCPUs (AMD EPYC, AMD EPYC 9755).", "r²SCAN+rVV10 single point of a clean slab, with the search for lower states, in the DFT code (64 atoms): 646 s on 16 vCPUs (Intel Xeon).", "r²SCAN+rVV10 states of a free atom in the DFT code (1 atoms): 36 s on 8 vCPUs (AMD EPYC).", "r²SCAN+rVV10 points that settle a minimum, and its search for lower states, in the DFT code, 2 runs (65 atoms): 537 to 588 s each on 16 vCPUs (AMD EPYC).", "r²SCAN+rVV10 points that settle a saddle, and its search for lower states, in the DFT code (65 atoms): 1,595 s on 16 vCPUs (Intel Xeon)."]}